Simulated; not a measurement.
{"formula": "CoGe", "space_group": "C2/m", "property": "shifts of the vibrations at Γ with pressure", "method": {"name": "harmonic modes at Γ, from force constants by perturbation theory in r²SCAN, in cells with 2% less and more volume, with the shape and atoms relaxed", "program": "The DFT code, with our own scripts for the modes and their slopes", "known_error": "In our only test on a metal, Sb, the slope was nearly twice the measured one, while in 14 insulators without moments, half of 62 measured slopes, all under 10 cm⁻¹ per GPa, were met within 0.4."}, "notes": ["A Grüneisen parameter is −d ln ν/d ln V, and a slope is that times the frequency over the bulk modulus, both at zero pressure and 0 K.", "In our tests, two codes' Grüneisen parameters differed by up to 0.15 for lines above 170 cm⁻¹, and mostly by up to 0.4 for those from 90 to 150, and none under 90 was compared. For a line near 90 cm⁻¹ that pressure softens fast, they were −5.9 and −4.4.", "In our tests on 20 non-magnetic metals in r²SCAN, 1.5 times the k-points along each axis changed the highest line's Grüneisen parameter by 3% or less in 18, and by 10 and 14% in the other two.", "The cell's angles change too, so the axes' changes needn't add up to the volume's.", "The k-points can move a metal's low modes far: in our tests a denser mesh raised one by half in one metal, and made a large imaginary one real in another.", "The remaining notes are on the crystal's structure and ground state.", "r²SCAN puts the magnetic metals Cr, Fe and Co too low in energy beside many of their compounds, so one that has been made can seem unstable, most of all where that element is among its competing phases."], "caution": "Some of these results are doubtful; see the notes after them.", "values": {"highest_mode_slope_cm-1_per_GPa": 3.2, "highest_mode_gruneisen_parameter": 1.45, "least_gruneisen_parameter_of_modes_from_50_cm-1": 0.88, "modes": [{"frequency_cm-1": 116, "symmetry": "Bu", "allowed_in": "infrared", "gruneisen_parameter": 2.6, "slope_cm-1_per_GPa": 1.9, "kinetic_energy_and_motion": "Co 74%, Ge 26%"}, {"frequency_cm-1": 127, "symmetry": "Au", "allowed_in": "infrared", "gruneisen_parameter": 1.5, "slope_cm-1_per_GPa": 1.1, "kinetic_energy_and_motion": "Ge 83%, Co 17%"}, {"frequency_cm-1": 138, "symmetry": "Bu", "allowed_in": "infrared", "gruneisen_parameter": 1.0, "slope_cm-1_per_GPa": 0.8, "kinetic_energy_and_motion": "Ge 64%, Co 36%"}, {"frequency_cm-1": 138, "symmetry": "Ag", "allowed_in": "Raman", "gruneisen_parameter": 0.9, "slope_cm-1_per_GPa": 0.8, "kinetic_energy_and_motion": "Ge 88%"}, {"frequency_cm-1": 143, "symmetry": "Bg", "allowed_in": "Raman", "gruneisen_parameter": 1.9, "slope_cm-1_per_GPa": 1.6, "kinetic_energy_and_motion": "Ge 94%"}, {"frequency_cm-1": 167, "symmetry": "Ag", "allowed_in": "Raman", "gruneisen_parameter": 1.9, "slope_cm-1_per_GPa": 1.9, "kinetic_energy_and_motion": "Ge 75%, Co 25%"}, {"frequency_cm-1": 174, "symmetry": "Bu", "allowed_in": "infrared", "gruneisen_parameter": 1.42, "slope_cm-1_per_GPa": 1.5, "kinetic_energy_and_motion": "Ge 81%, Co 19%"}, {"frequency_cm-1": 185, "symmetry": "Au", "allowed_in": "infrared", "gruneisen_parameter": 1.91, "slope_cm-1_per_GPa": 2.1, "kinetic_energy_and_motion": "Co 97%; stretches Co–Ge"}, {"frequency_cm-1": 192, "symmetry": "Bg", "allowed_in": "Raman", "gruneisen_parameter": 2.72, "slope_cm-1_per_GPa": 3.2, "kinetic_energy_and_motion": "Co 68%, Ge 32%"}, {"frequency_cm-1": 195, "symmetry": "Bu", "allowed_in": "infrared", "gruneisen_parameter": 1.91, "slope_cm-1_per_GPa": 2.3, "kinetic_energy_and_motion": "Co 55%, Ge 45%; stretches Co–Ge"}, {"frequency_cm-1": 201, "symmetry": "Ag", "allowed_in": "Raman", "gruneisen_parameter": 1.11, "slope_cm-1_per_GPa": 1.4, "kinetic_energy_and_motion": "Ge 91%"}, {"frequency_cm-1": 209, "symmetry": "Au", "allowed_in": "infrared", "gruneisen_parameter": 1.3, "slope_cm-1_per_GPa": 1.7, "kinetic_energy_and_motion": "Co 99%; stretches Co–Ge"}, {"frequency_cm-1": 214, "symmetry": "Ag", "allowed_in": "Raman", "gruneisen_parameter": 1.85, "slope_cm-1_per_GPa": 2.4, "kinetic_energy_and_motion": "Ge 93%"}, {"frequency_cm-1": 240, "symmetry": "Ag", "allowed_in": "Raman", "gruneisen_parameter": 0.88, "slope_cm-1_per_GPa": 1.3, "kinetic_energy_and_motion": "Co 71%, Ge 29%; stretches Co–Ge"}, {"frequency_cm-1": 240, "symmetry": "Bu", "allowed_in": "infrared", "gruneisen_parameter": 1.8, "slope_cm-1_per_GPa": 2.6, "kinetic_energy_and_motion": "Co 53%, Ge 47%; stretches Co–Ge"}, {"frequency_cm-1": 265, "symmetry": "Ag", "allowed_in": "Raman", "gruneisen_parameter": 1.63, "slope_cm-1_per_GPa": 2.6, "kinetic_energy_and_motion": "Co 76%, Ge 24%; stretches Co–Ge"}, {"frequency_cm-1": 268, "symmetry": "Bu", "allowed_in": "infrared", "gruneisen_parameter": 1.99, "slope_cm-1_per_GPa": 3.3, "kinetic_energy_and_motion": "Co 91%"}, {"frequency_cm-1": 290, "symmetry": "Bu", "allowed_in": "infrared", "gruneisen_parameter": 1.5, "slope_cm-1_per_GPa": 2.6, "kinetic_energy_and_motion": "Co 85%, Ge 15%; stretches Co–Ge"}, {"frequency_cm-1": 298, "symmetry": "Bg", "allowed_in": "Raman", "gruneisen_parameter": 1.62, "slope_cm-1_per_GPa": 2.9, "kinetic_energy_and_motion": "Ge 75%, Co 25%; stretches Co–Ge"}, {"frequency_cm-1": 333, "symmetry": "Au", "allowed_in": "infrared", "gruneisen_parameter": 1.46, "slope_cm-1_per_GPa": 3.0, "kinetic_energy_and_motion": "Ge 58%, Co 42%; stretches Co–Ge"}, {"frequency_cm-1": 362, "symmetry": "Bu", "allowed_in": "infrared", "gruneisen_parameter": 1.45, "slope_cm-1_per_GPa": 3.2, "kinetic_energy_and_motion": "Co 98%"}], "bulk_modulus_GPa": 164, "percent_change_of_axes_for_1_percent_of_volume": {"a": 0.47, "b": 0.23, "c": 0.26}}, "structure": {"cell": {"a": 11.608, "b": 3.715, "c": 4.873, "beta": 99.31}, "sites": [["Co", "2a", 0, 0, 0], ["Co", "2c", 0, 0, 0.5], ["Co", "4i", 0.1955, 0, 0.3253], ["Ge", "4i", 0.1838, 0, 0.8179], ["Ge", "4i", 0.4312, 0, 0.7197]], "relaxed_in": "r²SCAN", "starting_structure": "a calculated one from the Materials Project"}, "ground_state": {"method": "r²SCAN", "program": "dft", "energy_above_hull_meV_per_atom": 58, "magnetic_order": "none"}, "notes_on_the_results": {"notes": ["If it's really a metal, free electrons largely hide the infrared lines.", "A separate calculation of its harmonic spectrum, by frozen waves, found no imaginary mode at its own wavevectors.", "The remaining notes are on the crystal's structure and ground state.", "The crystal lies 58 meV per atom above another structure of this formula, one built by analogy with a form of NiGe, in space group Pnma."]}, "run_times": {"this_property": ["r²SCAN relaxation in a fixed cell, 9 runs (8 atoms, 972 k-points): from 18 s (2 steps) to 28 s (4 steps) on 16 vCPUs (AMD EPYC), summing to 3.2 min.", "r²SCAN DFPT Γ-point phonons with their ground state, 3 runs (8 atoms, 972 k-points): 34 to 36 min each on 16 vCPUs (AMD EPYC), summing to 1.8 h.", "Together these used 29 vCPU-hours."]}}